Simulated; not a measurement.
{"formula": "Co2FeO4", "space_group": "Imma", "property": "lattice thermal conductivity", "of": {"temperature_K": 300}, "method": {"name": "the phonons' Boltzmann equation with three-phonon, four-phonon and isotope scattering but none by spins, and wave-like tunnelling between branches, on forces from r²SCAN+U", "program": "The DFT code, phono3py 4.13 and FourPhonon 1.3, with our own scripts for the force constants", "known_error": "In our test of r²SCAN near 300 K on 44 crystals that are bonded in three dimensions, it lay typically 13% above single crystals' measured values and 50% above polycrystals', and one in ten was off by a factor of 2. None of those was a metal or a magnet, or held hydrogen."}, "notes": ["The conductivity is a mean over directions, for the perfect lattice as it is at 0 K, whether or not that survives to this temperature.", "The force constants were fitted to the forces in 100 randomly displaced supercells, with Born charges found by perturbation theory with PBEsol+U, on the crystal as relaxed in that, with a U of 3.32 eV on Co and 3.5 eV on Fe.", "The strongest bonds set the cubic forces' share, which says little of a loosely held atom.", "The carriers' medians are weighted by the heat that each mode carries, and that of the free path needn't be the product of the other two. These medians follow whichever modes still carry the heat, so more scattering can raise them.", "Branches are counted from the lowest at each wavevector.", "The phonons' mesh has 630 wavevectors, and a listed mode's share of the heat is that of all its equivalent wavevectors together. The modes nearest Γ also stand for the longer waves that the mesh misses, so their shares, and those of the lowest frequencies, depend on the mesh.", "Tunnelling between branches is in the conductivity, and is left out of the shares of the heat and of the medians.", "The grains' walls are taken to scatter every phonon. The values by axis within one grain include tunnelling.", "The crystal is taken as perfectly ordered, and any mixing of its elements on one kind of site, as in a solid solution, would usually lower the conductivity, and greatly if their masses differ widely.", "An element's sites are numbered in the order in which the structure lists them.", "The heat capacity and the diffusivity too are the vibrations' alone.", "Wavevectors q are in the reciprocal axes of the conventional cell.", "The remaining notes are on the crystal's structure and ground state.", "In our tests on oxides, the gap in r²SCAN with a U missed measured ones by 0.5 eV on average, and was about as often too wide as too narrow.", "r²SCAN+U can choose the wrong magnetic order, or give one to a crystal that really has none."], "caution": "Some of these results are doubtful; see the notes after them.", "values": {"conductivity_W_per_m_K": 32, "conductivity_by_axis_W_per_m_K": {"a": 32, "b": 32, "c": 31}, "isotopically_pure_conductivity_W_per_m_K": 32, "conductivity_in_100_nm_grains_W_per_m_K": 13, "conductivity_by_axis_within_one_100_nm_grain_W_per_m_K": {"a": 14, "b": 13, "c": 11}, "frequency_below_which_heat_is_carried_in_100_nm_grains_cm-1": {"50%": 111, "90%": 263}, "percent_of_heat_by_the_lowest_three_branches_in_100_nm_grains": 68, "lattice_thermal_diffusivity_mm2_per_s": 10, "isochoric_heat_capacity_MJ_per_m3_K": 3.04, "heat_carriers": {"median_free_path_nm": 190, "median_speed_km_per_s": 3.8, "median_lifetime_ps": 41, "percent_of_heat_capacity_that_carries_half_the_heat": 0.65}, "frequency_below_which_heat_is_carried_cm-1": {"50%": 75, "90%": 187}, "percent_of_heat_by_frequency_cm-1": {"0 to 50": 28, "50 to 75": 22, "75 to 100": 19, "100 to 125": 13, "125 to 150": 5, "150 to 175": 2, "175 to 200": 2, "200 to 225": 2, "225 to 250": 2, "over 250": 5}, "percent_of_heat_by_branch": {"1": 26, "2": 36, "3": 24, "4": 1, "5": 1, "6": 1, "7 to 42": 10}, "modes_that_carry_the_most_heat": [{"branch": 2, "at": "q = (0, 1/7, 0)", "equivalent_wavevectors": 2, "frequency_cm-1": 33, "speed_km_per_s": 4.0, "lifetime_ps": 300, "percent_of_heat": 3.0}, {"branch": 1, "at": "q = (0, 0, 1/5)", "equivalent_wavevectors": 2, "frequency_cm-1": 32, "speed_km_per_s": 3.9, "lifetime_ps": 310, "percent_of_heat": 2.9}, {"branch": 3, "at": "q = (1/9, 0, 1/5)", "equivalent_wavevectors": 4, "frequency_cm-1": 76, "speed_km_per_s": 7.2, "lifetime_ps": 55, "percent_of_heat": 2.7}, {"branch": 3, "at": "q = (0, 1/7, 0)", "equivalent_wavevectors": 2, "frequency_cm-1": 60, "speed_km_per_s": 7.3, "lifetime_ps": 82, "percent_of_heat": 2.6}, {"branch": 2, "at": "q = (1/9, 0, 0)", "equivalent_wavevectors": 2, "frequency_cm-1": 26, "speed_km_per_s": 4.1, "lifetime_ps": 360, "percent_of_heat": 2.6}, {"branch": 2, "at": "q = (1/9, 1/7, 1/5)", "equivalent_wavevectors": 8, "frequency_cm-1": 54, "speed_km_per_s": 4.1, "lifetime_ps": 88, "percent_of_heat": 2.5}, {"branch": 1, "at": "q = (1/9, 1/7, 0)", "equivalent_wavevectors": 4, "frequency_cm-1": 42, "speed_km_per_s": 4.0, "lifetime_ps": 170, "percent_of_heat": 2.5}, {"branch": 3, "at": "q = (1/9, 0, 0)", "equivalent_wavevectors": 2, "frequency_cm-1": 47, "speed_km_per_s": 7.3, "lifetime_ps": 110, "percent_of_heat": 2.4}], "heat_capacity_weighted_anharmonic_linewidth_percent_of_frequency": 0.91, "cubic_forces_at_classical_thermal_displacements_percent_of_harmonic": 16, "four_phonon_percent_of_heat_carrying_phonons_scattering": 4, "tunnelling_percent_of_conductivity": 1}, "structure": {"cell": {"a": 5.822, "b": 5.88, "c": 8.279}, "sites": [["Co", "4c", 0.25, 0.25, 0.25], ["Co", "4e", 0, 0.25, 0.6229], ["Fe", "4a", 0, 0, 0], ["O", "8h", 0, 0.0299, 0.2437], ["O", "8i", 0.2329, 0.25, 0.0171]], "relaxed_in": "r²SCAN+U (U = 2.3 eV on Co and 2.5 eV on Fe)", "starting_structure": "a calculated one from the Materials Project"}, "ground_state": {"method": "r²SCAN+U", "program": "dft", "energy_above_hull_meV_per_atom": 29, "magnetic_order": "ferrimagnetic"}, "notes_on_the_results": {"notes": ["Those differ slightly, which adds to the error of any difference between the runs, and can by itself fail a check.", "The forces are those of the ferrimagnetic state that was calculated, at 0 K. Its spins or orbitals then have less symmetry than the crystal, so the fit averages the force constants over their domains, and misses the harmonic forces by 1.0%. Heat that the spins carry is left out, and so is their scattering of phonons. That scattering would lower the lattice's part, above all where the spins are disordered. In our test at 300 K, MnF₂, MnO and MnTe, and NiO and Fe₂O₃ with a U, came out at 0.7 to 1.4 times their measured conductivities, but Cr₂O₃ at 3.4 times.", "The conductivity would be 4% higher without four-phonon scattering, and unchanged in the relaxation-time approximation.", "Our own correction for the longest sound waves, which phono3py's mesh samples poorly, gives 16% of the conductivity.", "By the fitted force constants, the lowest optical mode at Γ is 156 cm⁻¹, with 76% of its kinetic energy on Fe and 15% on Co (15% on Co1); and the lowest mode of the waves that double the cell, at q = (1/2, 0, 1/2), is 93 cm⁻¹, moving the atoms mostly along b, with 50% of its kinetic energy on Fe, 26% on Co (17% on Co2) and 24% on O (17% on O2). A mode can be low because its atoms are heavy, so these shares needn't show which atom is held most loosely.", "A separate calculation of its harmonic spectrum, by frozen waves, found no imaginary mode at its own wavevectors."]}, "run_times": {"this_property": ["Drawing of randomly displaced supercells: 3 s on 4 vCPUs (AMD EPYC).", "r²SCAN+U single point, 15 runs (spin-polarised): from 45 s (42 atoms, 12 k-points) to 6.4 min (70 atoms, 32 k-points) on 16 vCPUs, summing to 30 min.", "r²SCAN+U single point, 6 runs (70 atoms, spin-polarised): from 7 s to 13 s (both of those: 12 k-points) on one H100 GPU, summing to 61 s.", "r²SCAN+U single point, 79 runs (spin-polarised): from 93 s (42 atoms, 12 k-points) to 62 min (70 atoms, 12 k-points) on 4 vCPUs, summing to 13 h.", "r²SCAN+U single point, 3 runs (spin-polarised): from 2.1 min to 3.6 min (both of those: 70 atoms, 2×2×2 k-mesh) on one H100 GPU, summing to 7.8 min.", "r²SCAN+U single point (42 atoms, 18 k-points, spin-polarised): 19 min on 16 vCPUs (AMD EPYC).", "r²SCAN+U single point, with its SCF unconverged (56 atoms, 12 k-points, spin-polarised): 49 min on 4 vCPUs (Intel Xeon 6975P-C).", "PBEsol+U single point, 6 runs (14 atoms, spin-polarised): from 5 s (48 k-points, light settings) to 20 s (384 k-points) on 4 vCPUs, summing to 74 s.", "PBEsol+U search for the lowest filling of the orbitals, 2 runs (14 atoms, 16 k-points, spin-polarised, light settings): 4 to 88 s each on 4 vCPUs.", "PBEsol+U relaxation (14 atoms, 5×5×5 k-mesh, spin-polarised, 7 steps): 47 s on 4 vCPUs (Intel Xeon 6975P-C).", "PBEsol+U single point with band energies, 3 runs (14 atoms, 300 k-points, spin-polarised): from 15 s (bands at 24 k-points) to 42 s (bands at 11 k-points) on 4 vCPUs, summing to 97 s.", "PBEsol+U DFPT permittivity and Born charges with their ground state (14 atoms, 192 k-points, further k-points of its own for the field's response, spin-polarised): 4.4 min on 4 vCPUs (Intel Xeon 6975P-C).", "phono3py and FourPhonon, phonon Boltzmann transport with three-phonon scattering and randomly sampled four-phonon processes, after a fit of force constants to given forces (14 atoms, 630 three-phonon q-points): 4.6 min on 16 vCPUs (AMD EPYC).", "Together these used 70 vCPU-hours and 8.8 min of an H100."]}}